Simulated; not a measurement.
{"formula": "C8H14ClN3O4", "space_group": "P-1", "property": "spin–orbit splittings at the band edges", "method": {"name": "r²SCAN with spin–orbit coupling", "program": "dft", "known_error": "In our tests on 11 semiconductors with no atom heavier than tellurium, r²SCAN's split-off energies were typically 5% under the measured ones (in Carrier and Wei, arXiv:cond-mat/0403409), while its gaps are usually too narrow, and its spin splittings have had only one test against measurement (Sakano et al., arXiv:1205.3005)."}, "notes": ["The bands, and so the gap, were made self-consistent with spin–orbit coupling, with no atom moved.", "The crystal has an inversion, which with time reversal keeps every level twofold, so no band's spins are split.", "Coordinates of k are in the reciprocal axes of the conventional cell.", "The remaining notes are on the crystal's structure and ground state.", "In a crystal of molecules, the gap in r²SCAN+rVV10 was typically 35 to 45% narrower than by G₀W₀ in our tests."], "values": {"r²SCAN_gap_without_the_coupling_eV": 3.74, "r²SCAN_gap_with_the_coupling_eV": 3.73, "valence_top_at": "zone-boundary point k = (0.5, 0, 0)", "conduction_bottom_at": "zone-boundary point k = (0.5, 0, 0)", "valence_spin_splitting_meV": 0, "valence_spin_splitting_coefficient_α_eV_Å": 0, "conduction_spin_splitting_meV": 0, "conduction_spin_splitting_coefficient_α_eV_Å": 0}, "structure": {"cell": {"a": 7.417, "b": 7.646, "c": 11.459, "alpha": 82.11, "beta": 78.52, "gamma": 58.69}, "sites": [["C", "2i", 0.0069, 0.0161, 0.2502], ["C", "2i", 0.0115, 0.1149, 0.6412], ["C", "2i", 0.2042, 0.8328, 0.7994], ["C", "2i", 0.2735, 0.9489, 0.8583], ["C", "2i", 0.3701, 0.6959, 0.7015], ["C", "2i", 0.3309, 0.3592, 0.4561], ["C", "2i", 0.4544, 0.1404, 0.8374], ["C", "2i", 0.4664, 0.092, 0.3177], ["H", "2i", 0.0669, 0.1098, 0.2717], ["H", "2i", 0.0434, 0.7972, 0.9605], ["H", "2i", 0.0551, 0.2219, 0.6621], ["H", "2i", 0.0875, 0.6313, 0.8599], ["H", "2i", 0.1186, 0.9188, 0.1772], ["H", "2i", 0.1452, 0.7947, 0.3874], ["H", "2i", 0.124, 0.0244, 0.5663], ["H", "2i", 0.1713, 0.4252, 0.4339], ["H", "2i", 0.2897, 0.5115, 0.0172], ["H", "2i", 0.3069, 0.2509, 0.8888], ["H", "2i", 0.3601, 0.4774, 0.4732], ["H", "2i", 0.3514, 0.2559, 0.534], ["H", "2i", 0.4233, 0.9457, 0.1052], ["H", "2i", 0.5056, 0.2177, 0.7638], ["O", "2i", 0.1982, 0.0032, 0.9607], ["O", "2i", 0.3437, 0.5573, 0.9379], ["O", "2i", 0.3629, 0.5534, 0.6721], ["O", "2i", 0.3438, 0.0421, 0.3759], ["N", "2i", 0.1552, 0.7034, 0.8929], ["N", "2i", 0.4108, 0.0007, 0.789], ["N", "2i", 0.5135, 0.7537, 0.6456], ["Cl", "2i", 0.1198, 0.4674, 0.1589]], "relaxed_in": "r²SCAN+rVV10", "starting_structure": "a measured one from the Crystallography Open Database"}, "ground_state": {"method": "r²SCAN+rVV10", "program": "dft", "energy_above_hull_meV_per_atom": 235, "magnetic_order": "none"}, "notes_on_the_results": {"notes": ["Without the coupling, neither edge is a threefold level that lies clear of the other bands, so no split-off energy is given."]}, "run_times": {"this_property": ["r²SCAN single point, 2 runs (60 atoms): 5 s (18 k-points) and 14 s (75 k-points) on 16 vCPUs (AMD EPYC).", "r²SCAN single point with band energies, 2 runs (60 atoms, 18 k-points): 11 s (bands at 45 k-points) and 20 s (bands at 88 k-points) on 16 vCPUs (AMD EPYC).", "r²SCAN+SOC single point with band energies (60 atoms, 18 k-points, with a search for the band edges over many further k-points): 23 s on 16 vCPUs (AMD EPYC).", "Together these used 19 vCPU-minutes."]}}